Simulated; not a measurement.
{"material": "amorphous Sn₆₂Zn₃₈ oxide", "family": "amorphous oxide semiconductors", "design": {"base": "Sn", "second": "Zn", "second_percent": 38, "third": null, "third_percent": 0, "fourth": null, "fourth_percent": 0}, "nominal_atomic_percent": {"O": 61.83, "Sn": 23.66, "Zn": 14.5}, "method": "One cell of this glass, which learned potentials quenched from the melt and DFT then relaxed. One cell's values scatter about the glass's. Springs kept the hot anions from pairing. So fast a quench leaves more disorder than a real glass has, and the composition may really crystallise or unmix. VASP then calculated the cells in r²SCAN+rVV10 at one k-point, without spin. A cell counts as relaxed if no force is over 0.15 eV/Å. A learned potential proposes how the ions follow a strain or a field, and directions in which it slides are pinned. That can leave one cell's modulus a fifth too high. The moduli are Voigt's averages, an upper bound. Neighbours are counted within 1.32 times the cation's usual distance to its three nearest anions, and their means are over the cations. The mean bond length averages each kind of bond's median. The formation energy is from the elements' crystals and molecules, whose runs had their own cutoff and k-meshes, with no correction. The electrons' responses are plain r²SCAN's. ε∞ is from our DFT code, by perturbation theory on a 3×3×3 mesh, with the cells as VASP had relaxed them. The ions' part of κ is VASP's, with Born charges from a finite field at one k-point. The spectrum is VASP's, of independent electrons on a 3×3×3 mesh, with the empty bands raised by HSE06's shift. Tauc's line is fitted where α is 30,000 to 200,000 per cm, and no gap is given where it ends well below the cells' lowest transitions. The index is at 633 nm, from our DFT code's ε∞, with that spectrum's dispersion.", "check_against_measurements": {"summary": "Against measurements on dense films and bulk glasses of oxides and oxynitrides, this method's mean error, and its root-mean-square error in a change, were: density 1% low and 5% (45 cases); Young's modulus 18% low and 21% (29 cases); index 1% high and 3% (34 cases); dielectric constant κ 3% low and 37% (76 cases); Tauc gap 13% low and 23% (31 cases, and 1 with no value). Over amorphous materials of all sorts, they were 1% high and 2% for 50 bond lengths, and 1% high and 13% for 53 coordination numbers. No formation energy or thermal conductivity was compared. Those cases had ε∞ from VASP's finite field at one k-point, so the index and κ with our DFT code's ε∞ haven't been compared with measurements.", "properties": {"density": {"bar": "met", "least_change_taken_as_resolved": "12%"}, "Young's modulus": {"bar": "missed, with an error in a change of 21% (23% among films), against a bar of 11% and 64% for predicting no change", "least_change_taken_as_resolved": "26%"}, "refractive index": {"bar": "missed, with an error in a change of 4.1% among films, against a bar of 3.5% and 19% for predicting no change", "least_change_taken_as_resolved": "7%"}, "dielectric constant κ": {"bar": "missed, with an error in a change of 37% (45% among films), against a bar of 15% and 90% for predicting no change", "least_change_taken_as_resolved": "57%"}, "mean bond length": {"bar": "missed, with an error in a change of 2.7% among films, against a bar of 2% and 22% for predicting no change", "least_change_taken_as_resolved": "4%"}, "mean coordination number": {"bar": "missed, with an error in a change of 13% (15% among films), against a bar of 10% and 69% for predicting no change", "least_change_taken_as_resolved": "17%"}}}, "atoms_in_the_cell": {"O": 63, "Sn": 24, "Zn": 15}, "density_g_per_cm3": 6.146, "youngs_modulus_gpa": 96.894, "mean_coordination": 5.179, "mean_bond_length_angstrom": 2.044, "formation_energy_ev_per_atom": -1.684, "static_dielectric_constant": 15.061, "refractive_index": 2.109, "bulk_modulus_gpa": 100.042, "shear_modulus_gpa": 36.193, "electronic_dielectric_constant": 4.203, "hse06_gap_between_levels_at_gamma_ev": 2.182, "failures": [], "structure_from_the_learned_potential": {"cubic_cell_side_angstrom": 10.954, "positions_angstrom": {"O": [[8.668, 0.048, 9.781], [9.629, 1.49, 0.624], [4.743, 7.807, 0.334], [9.582, 9.107, 7.964], [2.912, 3.694, 2.869], [1.098, 2.73, 7.652], [7.054, 4.845, 7.114], [3.338, 3.339, 5.516], [0.757, 5.423, 4.232], [2.85, 5.545, 9.895], [0.589, 5.061, 1.644], [1.736, 10.081, 1.709], [5.68, 6.711, 3.997], [9.074, 2.903, 8.941], [0.919, 1.929, 1.793], [7.161, 9.012, 1.695], [5.502, 3.906, 0.422], [8.891, 1.244, 6.726], [2.545, 8.718, 9.936], [7.603, 7.849, 8.998], [7.173, 6.287, 1.754], [3.834, 1.117, 2.588], [2.001, 8.09, 7.026], [9.623, 3.762, 6.475], [6.697, 10.365, 6.899], [8.85, 9.844, 4.89], [2.91, 6.558, 4.662], [9.447, 5.738, 8.126], [6.02, 5.579, 9.757], [9.92, 7.367, 2.672], [8.532, 1.174, 3.623], [6.585, 2.229, 8.987], [0.654, 10.696, 6.865], [3.985, 5.858, 7.192], [0.655, 6.989, 9.44], [6.385, 7.405, 6.413], [6.364, 10.697, 3.945], [0.634, 1.505, 4.58], [1.286, 5.396, 7.259], [9.063, 6.266, 10.825], [3.49, 2.381, 0.242], [9.706, 3.505, 2.793], [1.057, 0.406, 10.256], [8.378, 3.571, 0.618], [6.783, 1.273, 1.016], [0.99, 8.939, 4.788], [3.149, 10.827, 7.962], [4.032, 9.103, 5.353], [4.161, 5.844, 1.938], [6.083, 10.208, 9.676], [9.801, 8.728, 10.818], [6.127, 3.366, 3.158], [8.417, 5.487, 4.39], [1.801, 7.422, 1.962], [3.382, 0.62, 5.257], [10.202, 7.266, 5.952], [4.017, 2.812, 8.112], [4.521, 7.969, 8.365], [0.335, 3.982, 10.172], [4.318, 9.031, 2.604], [3.968, 10.519, 0.224], [6.467, 2.134, 5.961], [10.05, 10.206, 2.124]], "Sn": [[10.593, 4.084, 8.276], [9.666, 7.383, 9.184], [7.732, 2.944, 7.377], [9.996, 5.415, 3.229], [8.627, 7.673, 1.196], [2.42, 9.999, 6.208], [2.402, 0.882, 0.914], [10.286, 9.308, 6.079], [7.573, 0.468, 5.421], [4.601, 7.174, 5.615], [4.578, 3.012, 1.932], [4.441, 10.575, 3.867], [7.671, 9.824, 8.47], [5.552, 7.431, 2.148], [7.957, 1.92, 10.415], [1.152, 6.796, 5.678], [2.804, 4.071, 7.239], [6.226, 6.508, 8.119], [3.014, 8.707, 0.974], [10.301, 10.645, 0.109], [2.608, 7.083, 8.665], [2.369, 5.626, 2.837], [10.56, 3.273, 0.952], [4.213, 9.744, 9.254]], "Zn": [[1.055, 5.718, 10.82], [4.468, 5.643, 10.926], [2.241, 2.398, 4.215], [7.753, 2.52, 2.441], [0.472, 8.838, 2.804], [4.598, 2.04, 6.329], [7.355, 5.073, 0.083], [6.028, 10.523, 0.653], [6.695, 5.07, 3.729], [8.74, 5.675, 6.264], [8.184, 10.263, 2.939], [4.896, 2.925, 9.786], [10.479, 1.094, 3.104], [1.413, 0.932, 8.411], [10.51, 2.067, 5.977]]}}, "structure_relaxed_by_dft": {"cubic_cell_side_angstrom": 10.933, "positions_angstrom": {"O": [[8.659, 0.047, 9.775], [9.622, 1.486, 0.63], [4.729, 7.809, 0.312], [9.573, 9.088, 7.948], [2.919, 3.689, 2.867], [1.094, 2.718, 7.634], [7.037, 4.828, 7.11], [3.326, 3.348, 5.512], [0.749, 5.412, 4.226], [2.847, 5.515, 9.845], [0.594, 5.052, 1.639], [1.704, 10.065, 1.683], [5.662, 6.719, 3.974], [9.057, 2.901, 8.935], [0.925, 1.933, 1.8], [7.134, 8.994, 1.68], [5.509, 3.891, 0.425], [8.872, 1.208, 6.745], [2.537, 8.708, 9.91], [7.59, 7.834, 8.987], [7.153, 6.274, 1.742], [3.831, 1.108, 2.574], [1.993, 8.081, 7.008], [9.597, 3.735, 6.459], [6.673, 10.332, 6.885], [8.82, 9.816, 4.878], [2.908, 6.545, 4.652], [9.44, 5.735, 8.104], [6.01, 5.585, 9.743], [9.897, 7.353, 2.669], [8.513, 1.179, 3.642], [6.576, 2.207, 8.972], [0.639, 10.684, 6.854], [3.985, 5.85, 7.172], [0.66, 6.983, 9.419], [6.396, 7.389, 6.387], [6.35, 10.668, 3.936], [0.646, 1.479, 4.586], [1.283, 5.389, 7.245], [9.067, 6.242, 10.809], [3.478, 2.388, 0.233], [9.697, 3.484, 2.802], [1.055, 0.416, 10.232], [8.378, 3.57, 0.624], [6.766, 1.276, 1.027], [0.991, 8.931, 4.775], [3.147, 10.809, 7.936], [4.025, 9.093, 5.346], [4.145, 5.848, 1.917], [6.08, 10.186, 9.659], [9.779, 8.714, 10.798], [6.111, 3.357, 3.168], [8.394, 5.488, 4.378], [1.793, 7.407, 1.96], [3.365, 0.631, 5.237], [10.181, 7.253, 5.934], [4.004, 2.787, 8.104], [4.515, 7.961, 8.332], [0.346, 3.97, 10.147], [4.288, 9.012, 2.6], [3.958, 10.513, 0.219], [6.454, 2.121, 5.953], [10.015, 10.183, 2.125]], "Sn": [[10.571, 4.075, 8.257], [9.651, 7.373, 9.169], [7.721, 2.929, 7.362], [9.971, 5.4, 3.224], [8.61, 7.656, 1.19], [2.404, 9.99, 6.189], [2.397, 0.889, 0.908], [10.26, 9.29, 6.062], [7.556, 0.462, 5.413], [4.6, 7.17, 5.6], [4.578, 2.996, 1.927], [4.43, 10.555, 3.857], [7.666, 9.811, 8.455], [5.536, 7.431, 2.124], [7.945, 1.917, 10.407], [1.151, 6.777, 5.67], [2.802, 4.063, 7.245], [6.213, 6.499, 8.098], [2.995, 8.694, 0.967], [10.296, 10.623, 0.121], [2.602, 7.078, 8.644], [2.365, 5.615, 2.833], [10.548, 3.271, 0.951], [4.211, 9.73, 9.234]], "Zn": [[1.056, 5.711, 10.798], [4.457, 5.614, 10.895], [2.236, 2.394, 4.21], [7.75, 2.533, 2.462], [0.461, 8.821, 2.803], [4.585, 2.028, 6.316], [7.342, 5.057, 0.075], [6.016, 10.503, 0.657], [6.673, 5.075, 3.705], [8.71, 5.676, 6.251], [8.156, 10.253, 2.922], [4.89, 2.887, 9.777], [10.451, 1.104, 3.115], [1.414, 0.926, 8.391], [10.512, 2.021, 6.004]]}}, "run_times": ["melt and quench on the learned potential PET-MAD-S 1.6, 5 runs (100 to 102 atoms): 2,978 to 4,493 s each on 16 vCPUs (AMD EPYC, Intel Xeon).", "r²SCAN response to a field in our DFT code, 4 runs (100 to 102 atoms): 28 to 34 s each on one H100."]}